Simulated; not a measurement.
{"formula": "KNiScS3", "space_group": "P2_1/m", "property": "relaxed structure and formation energy", "method": {"name": "r²SCAN", "program": "dft", "known_error": "On compounds other than oxides and halides in our tests, it missed measured formation enthalpies by 0.06 eV per atom and volumes by 1.6% on average. Its competing phases and elements may have used any of our builds. Put on one zero, their energies agreed within 0.13 meV per atom in nine of ten, but about one magnetic run in fifty ended in another state."}, "notes": ["A learned potential took the relaxation's first steps, and DFT finished it. No distortion of lower symmetry was looked for, except any that an order of spins or orbitals brings, so the crystal may be unstable against one.", "The hull is built from a list of measured and predicted phases of these elements, in the same method. Most of those were relaxed by a learned potential and then loosely by DFT, which in a few left the potential's cell as it was.", "In our tests the cohesive energies of 22 transition metals missed by 0.4 eV per atom on average, and a compound carries its elements' errors in proportion.", "A label such as S1 counts that element's sites, in the structure's order.", "Our list of phases has no other structure of this formula, so none was compared.", "Its gap is called direct or indirect in the zone of the magnetic cell, which is 4 times as large as the crystal's primitive cell and folds its bands.", "r²SCAN's large moments can open a gap in a chalcogenide or pnictide of Fe, Co or Ni that is really a metal, as FeSe is, though a real gap may also be over twice as wide.", "r²SCAN can choose the wrong magnetic order, or give one to a crystal that really has none."], "structure": {"cell": {"a": 8.522, "b": 3.763, "c": 9.05, "beta": 109.16}, "sites": [["K", "2e", 0.2016, 0.25, 0.2306], ["Ni", "2e", 0.0795, 0.25, 0.5964], ["Sc", "2e", 0.6654, 0.25, 0.1383], ["S", "2e", 0.124, 0.25, 0.8552], ["S", "2e", 0.5357, 0.25, 0.8439], ["S", "2e", 0.806, 0.25, 0.457]], "relaxed_in": "r²SCAN", "before_relaxation": {"source": "a calculated one from the Alexandria database", "space_group": "P2_1/m", "cell": {"a": 8.545, "b": 3.768, "c": 9.151, "beta": 109.84}, "sites": [["K", "2e", 0.2033, 0.25, 0.2312], ["Ni", "2e", 0.0796, 0.25, 0.5977], ["Sc", "2e", 0.6672, 0.25, 0.1379], ["S", "2e", 0.1235, 0.25, 0.8558], ["S", "2e", 0.5349, 0.25, 0.844], ["S", "2e", 0.8101, 0.25, 0.4546]]}}, "values": {"formation_energy_eV_per_atom": -1.466, "energy_above_hull_meV_per_atom": 51, "cohesive_energy_eV_per_atom": 4.53, "band_gap_eV": 0.11, "gap_is_direct": false, "least_direct_gap_eV": 0.19, "density_g_per_cm3": 2.89, "volume_Å3_per_atom": 22.84, "magnetic_order": "antiferromagnetic", "kind_of_order_is_decided_in_this_method": true, "net_moment_μB_per_formula_unit": 0.0, "dimensions_of_bonding": 3, "is_polar": false, "nearest_neighbours_Å": {"Ni–S": 2.24, "Sc–S": 2.53, "K–S": 3.16}, "neighbours": {"K": "7 S at 3.16 to 3.41 Å", "Ni": "4 S (2 at 2.24, 1 at 2.25 and 1 at 2.26 Å) and 2 Ni at 2.62 Å [NiS₄ tetrahedron, angles 107 to 114°]", "Sc": "6 S (1 at 2.53, 4 at 2.59 and 1 at 2.74 Å) [ScS₆ octahedron, angles 85 to 95°]", "S1": "1 Ni at 2.25 Å, 2 Sc at 2.59 Å and 3 K (2 at 3.23 and 1 at 3.24 Å)", "S2": "3 Sc (1 at 2.53 and 2 at 2.59 Å) and 2 K at 3.16 Å", "S3": "3 Ni (2 at 2.24 and 1 at 2.26 Å), 1 Sc at 2.74 Å and 2 K at 3.41 Å"}, "shortest_distances_of_other_pairs_Å": {"Ni–Sc": 3.26, "Sc–Sc": 3.62, "K–K": 3.76, "K–Ni": 3.77}, "lowest_mixture_of_other_formulas": [{"formula": "KScS2", "space_group": "R-3m", "share_of_atoms": 0.667, "formation_energy_eV_per_atom": -2.033}, {"formula": "NiS", "space_group": "P6_3/mmc", "share_of_atoms": 0.333, "formation_energy_eV_per_atom": -0.486}], "energy_above_that_mixture_meV_per_atom": 51}, "notes_on_the_results": {"notes": ["Through its 4 S, Ni shares edges with 2 Ni and 2 Sc, and corners with 2 Ni (Ni–S–Ni 114°) and 1 Sc. Through its 6 S, Sc shares edges with 2 Ni and 4 Sc, and a corner with 1 Ni. That count leaves out K.", "The formation energy is relative to bcc K, ferromagnetic fcc Ni, hcp Sc (ferromagnetic in r²SCAN, unlike the real metal; the moments lower that metal by about 40 meV per Sc atom) and orthorhombic S₈.", "In its magnetic order, a distortion shifts atoms by up to 0.05 Å, which is averaged out in the structure that is given. Before that averaging, half of Ni has 4 S (1 at 2.22, 1 at 2.24 and 2 at 2.25 Å) and half has 4 S (2 at 2.25, 1 at 2.26 and 1 at 2.27 Å)."]}, "run_times": {"relaxation_and_ground_state": ["The learned potential PET-OMat, first guess at the structure, which DFT may not use (12 atoms): 9 s on 4 vCPUs (Intel Xeon).", "r²SCAN single point, 2 runs (12 atoms): 18 s (36 k-points, spin-polarised) and 27 s (168 k-points, light settings) on 4 vCPUs (Intel Xeon).", "r²SCAN single point, 20 runs (spin-polarised): from 11 s (12 atoms, 180 k-points, light settings) to 4.4 min (48 atoms, 96 k-points) on 16 vCPUs (Intel Xeon), summing to 18 min.", "r²SCAN relaxation, 5 runs (spin-polarised): from 25 s (12 atoms, 144 k-points, 6 steps) to 3.0 min (48 atoms, 3×3×3 k-mesh, 5 steps) on 16 vCPUs (Intel Xeon), summing to 6.6 min.", "r²SCAN single point with band energies, 3 runs (48 atoms, 96 k-points, spin-polarised): from 5.4 min (bands at 107 k-points) to 9.5 min (bands at 76 k-points) on 16 vCPUs (Intel Xeon), summing to 21 min.", "Together these used 12 vCPU-hours."]}}